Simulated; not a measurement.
{"formula": "Al4SnSe7", "space_group": "Pc", "property": "point defect", "of": {"defect": "Se on Al's site", "site_is_one_of": [["Al", "2a", 0, 0.0598, 0], ["Al", "2a", 0.2489, 0.4235, 0.5067], ["Al", "2a", 0.3708, 0.2467, 0.2404], ["Al", "2a", 0.5041, 0.0722, 0.0025]]}, "method": {"name": "HSE06 supercell at one k-point, with the atoms held where r²SCAN+rVV10 left them after a search in PBEsol, and corrected for its size", "program": "VASP 6.6.1, with our DFT code for the band gap and the permittivities, and pydefect 0.10.1 for the correction", "known_error": "This sort of defect wasn't checked systematically, but donors' levels deeper than 0.1 eV were 0.3 eV from measured ones on average, and anion vacancies' 0.5 eV; it binds localised holes less deeply than our study in r²SCAN, by up to 2 eV in the widest gaps."}, "notes": ["Charges from +3 to −3 were calculated, in a supercell of 48 atoms whose images lie 10.1 Å apart. There, at one mean-value k-point, away from Γ, VASP relaxed 30 defect structures with PBEsol, and then, with r²SCAN+rVV10, the best at each charge that the defect held. A relaxation stops, often at its first step in the second functional, once it is predicted to gain under 4 meV more in the first or 8 meV in the second, and that gain is counted. One that runs out of steps may have up to 50 meV left. The size correction (after Kumagai and Oba) uses a static permittivity of 7.3 to 19.4 by axis. Of the four sites that Al has, only three were calculated.", "Only the nearest neighbours are listed, so longer bonds may be left out.", "The remaining notes are on the crystal's structure and ground state.", "The gap in r²SCAN+rVV10 is typically 20 to 30% too narrow, by our tests."], "structure": {"cell": {"a": 7.597, "b": 6.685, "c": 13.022, "beta": 106.45}, "sites": [["Al", "2a", 0, 0.0598, 0], ["Al", "2a", 0.2489, 0.4235, 0.5067], ["Al", "2a", 0.3708, 0.2467, 0.2404], ["Al", "2a", 0.5041, 0.0722, 0.0025], ["Sn", "2a", 0.8457, 0.3657, 0.1917], ["Se", "2a", 0.0914, 0.0582, 0.1922], ["Se", "2a", 0.2144, 0.2437, 0.9266], ["Se", "2a", 0.3669, 0.4165, 0.693], ["Se", "2a", 0.4807, 0.2654, 0.4364], ["Se", "2a", 0.6058, 0.053, 0.1946], ["Se", "2a", 0.7304, 0.2618, 0.9534], ["Se", "2a", 0.958, 0.2732, 0.4354]], "relaxed_in": "r²SCAN+rVV10", "starting_structure": "a guess, made by putting other elements into another crystal's structure, and relaxing or resizing it with learned potentials"}, "values": {"host_band_gap_eV": 3.21, "stable_charges": [3, 2, 1, 0, -1, -3], "transition_levels": [{"charges": "+3/+2", "above_valence_band_eV": 0.25, "below_conduction_band_eV": 2.96}, {"charges": "+2/+1", "above_valence_band_eV": 0.36, "below_conduction_band_eV": 2.85}, {"charges": "+1/0", "above_valence_band_eV": 0.91, "below_conduction_band_eV": 2.3}, {"charges": "0/-1", "above_valence_band_eV": 1.1, "below_conduction_band_eV": 2.11}, {"charges": "-1/-3", "above_valence_band_eV": 2.16, "below_conduction_band_eV": 1.05}]}, "ground_state": {"method": "r²SCAN+rVV10", "program": "our DFT code", "energy_above_hull_meV_per_atom": 0, "magnetic_order": "none"}, "notes_on_the_results": {"notes": ["VASP then ran HSE06 on eight of the defect's structures and on the perfect cell, with the atoms held. Those are the states that were stable in r²SCAN or might become so, and the hybrid hasn't tested any other charge. The valence-band top is the perfect cell's highest level, moved by r²SCAN's step from its k-point to the true top, and the gap of 3.2 eV is HSE06's by our DFT code. These values leave out spin–orbit coupling, which narrows the ground state's gap by 0.07 eV.", "As the Fermi level rises through the gap, the defect's charge goes from +3 to +2, then +1, then 0, then −1, then −3. (+3/+2) lies 0.25 eV above the valence-band top and 2.96 eV below the conduction-band bottom. (+2/+1) lies 0.36 eV above the valence-band top and 2.85 eV below the conduction-band bottom. (+1/0) lies 0.91 eV above the valence-band top and 2.30 eV below the conduction-band bottom. (0/−1) lies 1.10 eV above the valence-band top and 2.11 eV below the conduction-band bottom. (−1/−3) lies 2.16 eV above the valence-band top and 1.05 eV below the conduction-band bottom. It takes more than one electron at once (negative U), and there the charge −2 lies 0.27 eV higher.", "Counting from the valence-band top, the study from r²SCAN+rVV10's energies, in the same gap, has (+3/+2) at 0.09 eV; (+2/+1) at 0.16 eV; (+1/0) unsettled at 0.62 eV; (0/−1) at 1.44 eV; (−1/−3) at 2.07 eV. That study's energy at a charge of 0 isn't plain r²SCAN's, whose self-interaction tends to spread a carrier. The trapped hole's energy is taken from its orbital, as calculated in the same structure without that carrier.", "At a charge of +3, it has 3 Se at 2.33 to 2.55 Å, where Al had 4 Se at 2.37 to 2.44 Å (of which 1 Se is now 3.01 Å away), and one Se atom has moved 1.0 Å away from the defect's site, and two Se have formed a bond of 2.41 Å. At a charge of +2, with one unpaired electron and 77% of the atoms' spin on four Se, it has 3 Se at 2.39 to 2.67 Å, where Al had 4 Se at 2.37 to 2.44 Å (of which 1 Se is now 2.94 Å away), and one Se atom has moved 0.8 Å away from the defect's site, and two Se have formed a bond of 2.57 Å. At a charge of +1, it has 4 Se at 2.50 to 2.76 Å, where Al had 4 Se at 2.37 to 2.44 Å. At a charge of 0, with one unpaired electron and 82% of the atoms' spin on two Se, it has 3 Se at 2.37 to 2.65 Å, where Al had 4 Se at 2.37 to 2.44 Å (of which 1 Se is now 3.08 Å away), and lies 0.6 Å off the site. At a charge of −1, it has 3 Se at 2.45 to 2.81 Å and 1 Al at 2.90 Å, where Al had 4 Se at 2.37 to 2.44 Å (of which 1 Se is now 3.36 Å away), and lies 0.9 Å off the site.", "With self-interaction taken out, the study in r²SCAN traps a hole 1.44 eV from the valence-band top, at a charge of 0. Methods can differ by half an eV or more on such a carrier, even on one structure.", "It didn't settle on every site, so a lower one may have been missed. That near the valence-band top, and at so high a charge, (+3/+2) may not lie in the gap at all, given the error of the correction for the cell's size.", "The charges +2 and 0 are stable by 0.10 eV at most, which is within this method's error, so they may not all be stable. In the study in r²SCAN, the last hole at a charge of +3 and +2 is bound hardly more deeply, if at all, than one that traps itself in the perfect crystal, which gains perhaps 0.23 eV with its self-interaction avoided. So it may belong or pass to the host, and those charges may not be stable. HSE06 often makes so wide a gap too narrow, by a few tenths of an eV or, in the widest, by over 2 eV, so levels may lie further from one edge or both than is given, and one just inside the true gap may be missed."]}, "run_times": {"this_property": ["Our DFT code, r²SCAN single point (24 atoms, 18 k-points): 26 s on 4 vCPUs (AMD EPYC).", "Our DFT code, r²SCAN single point (24 atoms, 72 k-points): 26 s on 16 vCPUs (AMD EPYC).", "Our DFT code, r²SCAN single point with band energies, 5 runs (24 atoms): from 15 s (18 k-points, bands at 8 k-points) to 51 s (18 k-points, bands at 69 k-points) on 16 vCPUs (AMD EPYC), summing to 2.4 min.", "Our DFT code, HSE06 single point with band energies (24 atoms, 18 k-points, bands at 5 k-points): 4.8 min on 32 vCPUs (AMD EPYC).", "Our DFT code, r²SCAN DFPT Γ-point phonons, permittivity and Born charges with their ground state (24 atoms, 18 k-points, further k-points of its own for the field's response): 2.7 min on 16 vCPUs (AMD EPYC).", "Our DFT code, r²SCAN DFPT Γ-point phonons with their ground state (24 atoms, 60 k-points): 3.5 min on 16 vCPUs (AMD EPYC).", "pydefect, finite-size charge corrections, 47 runs: 2 to 4 s each on 4 vCPUs, summing to 1.8 min.", "Its runs, timed or not, include those on the perfect crystal, and the semilocal search for the defect's structures."]}}